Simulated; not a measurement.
{"formula": "Y3Pd2Au", "space_group": "Cmmm", "property": "plasma frequency and Fermi velocity", "method": {"name": "r²SCAN", "program": "The DFT code and BoltzTraP2 26.3.1", "known_error": "In our tests on 28 metals, its plasma frequencies missed the measured ones by 13% in the median and were mostly too high, most of all in the magnets Fe and FeSn, at 1.7 and 2.6 times the measured."}, "notes": ["BoltzTraP2 interpolated the bands from 665 irreducible k-points. The sums over the Fermi surface are at 300 K, without spin–orbit coupling. The plasma frequency is Drude's, unscreened. All electrons are taken to have one mean free path λ, which isn't calculated. Correlations that make electrons heavier are left out."], "caution": "The crystal's structure or ground state is in some doubt; see the notes after the results.", "values": {"plasma_frequency_eV": 5.64, "rms_fermi_velocity_1e5_m_per_s": 6.59, "resistivity_times_mean_free_path_1e-16_ohm_m2": 10.7, "lowest_plasma_frequency_eV": 5.39, "highest_plasma_frequency_eV": 5.95, "resistivity_times_mean_free_path_along_best_axis_1e-16_ohm_m2": 9.74, "resistivity_times_mean_free_path_along_worst_axis_1e-16_ohm_m2": 11.3}, "structure": {"cell": {"a": 5.004, "b": 14.969, "c": 3.521}, "sites": [["Y", "2a", 0, 0, 0], ["Y", "4i", 0, 0.3307, 0], ["Pd", "4j", 0, 0.1667, 0.5], ["Au", "2c", 0.5, 0, 0.5]], "relaxed_in": "r²SCAN", "starting_structure": "a calculated one from the Alexandria database"}, "ground_state": {"method": "r²SCAN", "program": "dft", "energy_above_hull_meV_per_atom": 43, "magnetic_order": "none"}, "notes_on_the_results": {"notes": ["The plasma frequency is 5.95 eV along a, 5.56 along b and 5.39 along c, with a root mean square of 5.64. On their own k-mesh, these sums have 0.62 states per eV and atom at the Fermi level.", "The resistivity times λ is 9.74 × 10⁻¹⁶ Ω m² along a, 11.3 along b and 11.3 along c, with a harmonic mean of 10.7.", "The remaining notes are on the crystal's structure and ground state.", "Another structure of this formula, one built by analogy with a form of Dy₃NiPd₂, in space group P2_1/m, lies 43 meV per atom below the crystal."]}, "run_times": {"this_property": ["r²SCAN single point with band energies (6 atoms, 336 k-points, bands at 112 k-points): 34 s on 4 vCPUs (Intel Xeon).", "r²SCAN single point with band energies, 4 runs (6 atoms, 336 k-points): from 5 s (bands at 320 k-points) to 17 s (bands at 665 k-points) on 16 vCPUs, summing to 40 s.", "BoltzTraP2, band interpolation and Boltzmann transport, 3 runs (6 atoms, 6 bands): from 8 s (112 irreducible k-points) to 10 s (665 irreducible k-points) on 4 vCPUs (AMD EPYC), summing to 27 s.", "Together these used 15 vCPU-minutes."]}}